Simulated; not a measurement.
{"series": "HfO2 with 1 Ba on cation sites and 1 anion vacancy, in a cell of 32 formula units, as a (111) film", "what_changes": "the strain", "about": "These values are gathered from the members' own records, and the series may have further members that aren't given here. A pair of members is compared in the methods that have both. The methods disagree on it if two put it in opposite orders, each by more than any stated margin, and it's otherwise too close to tell if one is within that margin. Signs are counted likewise. A percentage is null where the mean size is within the margin. Agreement between methods doesn't show that they're right.", "quantities": [{"quantity": "the monoclinic (P2₁/c) phase's energy over that of the polar phase in the film's named orientation, in meV per formula unit"}, {"quantity": "the tetragonal (P4₂/nmc) phase's energy over that of the polar phase in the film's named orientation, in meV per formula unit"}, {"quantity": "the best-oriented polar phase's energy over that of the polar phase in the film's named orientation, in meV per formula unit"}, {"quantity": "the polar phase's gap, in eV", "methods_and_checks": ["DFT, from structures that the learned potential PET-MAD proposed. Each semilocal functional has its own relaxations, and any other method is a single point on those of r²SCAN+rVV10. A film is a bulk cell, strained from its own composition's stress-free polar phase. The gap counts a defect's level. The nearest checks against measurements follow. The HSE06 gap, against a film of Hf0.5Zr0.5O2: 6% too high on 1 value (mark 10%). This met our marks."], "agreement": {"margin": 0.03, "all methods": {"on_each_pair's_order": {"agree": 11, "disagree": 0, "too_close_to_tell": 10}}}}, {"quantity": "the barrier to uniform reversal by the tetragonal structure, in meV per formula unit"}, {"quantity": "the barrier to uniform reversal across the cation planes, in meV per formula unit"}, {"quantity": "the barrier on the lowest free path found, in meV per formula unit"}, {"quantity": "the polarisation that reverses by the tetragonal structure, in μC/cm²", "methods_and_checks": ["DFT, from structures that the learned potential PET-MAD proposed. Each semilocal functional has its own relaxations, and any other method is a single point on those of r²SCAN+rVV10. A film is a bulk cell, strained from its own composition's stress-free polar phase. The nearest checks against measurements follow, for r²SCAN+rVV10. The polarisation by the tetragonal route, against spontaneous ones inferred from Y-doped HfO2 films: 12% off on 3 values (mark 20%). This met our marks. That polarisation, against √3 times the remanent one of (111) HfO2 films with Ce, Y or Zr: 2.1 times as large on 5 values (mark 20%); the changes are 46% off; 2 of 2 go the right way. This missed our marks. A remanent value counts only the part of a film that is polar and switches."], "agreement": {"margin": 0.3, "all methods": {"on_each_pair's_order": {"agree": 15, "disagree": 0}}}}, {"quantity": "the polarisation that reverses across the cation planes, in μC/cm²", "methods_and_checks": ["DFT, from structures that the learned potential PET-MAD proposed. Each semilocal functional has its own relaxations, and any other method is a single point on those of r²SCAN+rVV10. A film is a bulk cell, strained from its own composition's stress-free polar phase. The nearest checks against measurements follow, for r²SCAN+rVV10. The polarisation by the tetragonal route, against spontaneous ones inferred from Y-doped HfO2 films: 12% off on 3 values (mark 20%). This met our marks. That polarisation, against √3 times the remanent one of (111) HfO2 films with Ce, Y or Zr: 2.1 times as large on 5 values (mark 20%); the changes are 46% off; 2 of 2 go the right way. This missed our marks. A remanent value counts only the part of a film that is polar and switches."]}]}